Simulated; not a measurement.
{"formula": "CaLaIrO6", "space_group": "P-31c", "property": "magnetic moments under pressure", "method": {"name": "r²SCAN, from cells of slightly less and more volume with the shape and atoms relaxed, at 0 K", "program": "dft", "known_error": "In our tests of r²SCAN on three strongly magnetic metals, the net moment's fall with pressure was within 12% of the measured one in two of them, but three times too small in YFe₂, and in 29 crystals whose d ln m/d ln V was 1 or more, another meta-GGA found no magnetic order in half, and typically differed by a factor of two in the rest."}, "notes": ["The values leave out spin–orbit coupling.", "The remaining notes are on the crystal's structure and ground state.", "Without a U, r²SCAN can turn an insulating oxide or halide with moments into a metal.", "The magnetic orders were compared without spin–orbit coupling, which is strong on Ir, and can change which is lowest.", "r²SCAN can give a metal moments that are too large, or that the real one lacks, and can choose the wrong order."], "caution": "The crystal's structure or ground state is in some doubt; see the notes after the results.", "structure": {"cell": {"a": 5.559, "c": 9.825}, "sites": [["Ca", "2c", "1/3", "2/3", 0.25], ["La", "2b", 0, 0, 0], ["Ir", "2d", "2/3", "1/3", 0.25], ["O", "12i", 0.0548, 0.3855, 0.6396]], "relaxed_in": "r²SCAN", "starting_structure": "a calculated one from the Alexandria database"}, "values": {"log_moment_slope_with_log_volume": 0.02, "hydrostatic_bulk_modulus_GPa": 103}, "ground_state": {"method": "r²SCAN", "program": "dft", "energy_above_hull_meV_per_atom": 109, "magnetic_order": "ferromagnetic"}, "notes_on_the_results": {"notes": ["With 2% less and more volume (steps of 0.02 in ln V), and the shape and atoms relaxed, in the same magnetic order, the pressure changes by +2.10 and −2.01 GPa, which is a bulk modulus of 103 GPa. Each 1% of volume changes a by 0.13% and c by 0.75%.", "The integral of the spin density's size, which is 0.23 μB per atom, changes by −0.04% when squeezed and by +0.04% when stretched, so d ln m/d ln V is 0.02. The net moment doesn't change.", "The remaining notes are on the crystal's structure and ground state.", "The Ir ions lie on a symmetry axis and, by a rough count from the net moment, may have their d level partly filled. Uniform strains that split it led to no clearly lower state, but no run started from a Jahn–Teller distortion that alternates from ion to ion. So r²SCAN could have missed a gap that needs such a distortion, or an order of the orbitals or charges."]}, "run_times": {"this_property": ["r²SCAN relaxation in a fixed cell, 7 runs (18 atoms, 405 k-points, spin-polarised): from 20 s (1 step) to 47 s (3 steps) on 16 vCPUs (Intel Xeon), summing to 4.0 min."]}}